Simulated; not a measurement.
{"formula": "KZnSb", "space_group": "P6_3/mmc", "property": "dielectric response", "method": {"name": "r²SCAN perturbation theory for the field, and r²SCAN+rVV10 finite displacements for the vibrations, at 0 K", "program": "dft", "known_error": "In our tests against measurements, in r²SCAN, electronic permittivities of main-group and closed-shell compounds were typically 4% too high (65 crystals), and static ones under 20 were 4% off (85, mostly measured at room temperature)."}, "notes": ["In our tests on crystals that have gaps under 1.5 eV and no Pb or Bi, the electronic permittivity was up to 40% off.", "The indices and the reflectance, at normal incidence, hold well below the gap and above the vibrations, and the polarisability is by Clausius and Mossotti's relation. A single permittivity is a mean over directions, and the single index and the reflectance follow from the mean electronic permittivity. The principal indices are listed lowest first, and the birefringence is their spread.", "Tensors have x along a and y in the plane of a and b, and a Born tensor is that of the atom at its site's listed position, with a row for each direction of the field.", "The listed frequencies are harmonic, at Γ and transverse, with each degenerate set given once. Stability away from Γ wasn't calculated.", "The values leave out spin–orbit coupling.", "The remaining notes are on the crystal's structure and ground state.", "Without spin–orbit coupling, a narrow gap in r²SCAN+rVV10 of a compound of Sb, Te, Hg or Tl can be too wide as well as too narrow.", "With spin–orbit coupling a gap in r²SCAN+rVV10 is usually too narrow, so it needn't be nearer the real one than the gap without."], "caution": "Some of these results are doubtful; see the notes after them.", "structure": {"cell": {"a": 4.507, "c": 10.37}, "sites": [["K", "2a", 0, 0, 0], ["Zn", "2c", "1/3", "2/3", 0.25], ["Sb", "2d", "1/3", "2/3", 0.75]], "relaxed_in": "r²SCAN+rVV10", "starting_structure": "a measured one from the Crystallography Open Database"}, "values": {"static_permittivity": 12.4, "electronic_permittivity": 9.4, "ionic_permittivity": 2.99, "refractive_index": 3.07, "principal_refractive_indices": [2.163, 3.428, 3.428], "birefringence": 1.265, "reflectance_below_the_gap": 0.258, "electronic_polarisability_Å3_per_formula_unit": 16.0, "static_permittivity_tensor": [[15.1, 0, 0], [0, 15.1, 0], [0, 0, 6.98]], "electronic_permittivity_tensor": [[11.8, 0, 0], [0, 11.8, 0], [0, 0, 4.68]], "born_charges_e": [{"site": "K", "mean": 1.06, "tensor": [[0.93, 0, 0], [0, 0.93, 0], [0, 0, 1.32]]}, {"site": "Zn", "mean": 1.5, "tensor": [[2.26, 0, 0], [0, 2.26, 0], [0, 0, -0.02]]}, {"site": "Sb", "mean": -2.56, "tensor": [[-3.19, 0, 0], [0, -3.19, 0], [0, 0, -1.31]]}], "infrared_active_frequencies_cm-1": [72, 97, 129, 212], "permittivity_that_each_adds": [0.19, 0.95, 0.58, 1.27], "other_optical_frequencies_cm-1": [42, 59, 78, 90, 146, 212], "highest_polar_longitudinal_frequency_cm-1": 229}, "ground_state": {"method": "r²SCAN+rVV10", "program": "dft", "energy_above_hull_meV_per_atom": 0, "magnetic_order": "none"}, "notes_on_the_results": {"notes": ["The least direct gap is only 1.08 eV in r²SCAN+rVV10, whose gaps are usually too narrow, so the electronic permittivity and the figures that grow with it may be too large. In our tests r²SCAN's ε∞ was 7% above measurement in GaAs, but 29% in Cu₂O, whose band edge has d states.", "Of the 2.99 that the ions add to the mean permittivity, 1.27 comes from the vibration at 212 cm⁻¹ (kinetic energy 64% Zn and 36% Sb), 0.95 from that at 97 cm⁻¹ (83% K and 11% Sb) and 0.58 from that at 129 cm⁻¹ (83% K and 10% Sb). The lowest vibration that adds 0.1 or more is at 72 cm⁻¹ (64% Zn and 36% Sb), and adds 0.19. The polar vibrations' mean frequency, weighted by what each adds and taken over inverse squares, is 122 cm⁻¹.", "The lowest optical vibration's kinetic energy is 64% Sb and 36% Zn, and the highest one's 64% Zn and 36% Sb.", "The structure's symmetry forbids piezoelectricity."]}, "run_times": {"this_property": ["r²SCAN+rVV10 finite-difference Γ-point phonons with their ground state (6 atoms, 147 k-points): 26 s on 16 vCPUs (AMD EPYC).", "r²SCAN DFPT permittivity and Born charges with their ground state (6 atoms, 147 k-points, 605-point k-mesh for the density and further k-points of its own for the field's response): 2.3 min on 4 vCPUs (AMD EPYC).", "Together these used 16 vCPU-minutes."]}}